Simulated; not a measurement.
{"formula": "Ba2CrNbO6", "space_group": "P6_3/mmc", "property": "surface energy and band edges", "of": {"face": "(1 0 -1 0)", "termination": "2 O, with half a plane of Ba2Cr4O2 at 0.75 Å and 4 O at 1.59 Å beneath it as cut"}, "method": {"name": "r²SCAN+U (U = 1 eV on Cr) on a slab, with HSE06 for the band edges that are marked so", "program": "dft", "known_error": "Magnets with a gap are untested, and on ten faces of other crystals ionisation energies were on average 0.8 eV too low in r²SCAN and 0.4 eV off in HSE06, and up to 1.7 and 1.1 too low. No slab in those tests had a U."}, "notes": ["The slab was started in the crystal's magnetic order, and no other was tried at the face.", "The band edges are the crystal's own, and leave out the face's states in the gap.", "The moments are sizes, for each element's outermost atoms, however deep those lie. Each is within a sphere whose radius is about 0.4 of its atom's shortest bond, so a change in that bond at the face changes the value by that alone.", "The cut isn't flat, but goes round some atoms.", "The cut breaks 29.5 Ba–O (2.75 to 3.13 Å), 3.7 Cr–O (2.05 Å) and 1.8 Nb–O (2.06 Å) bonds per nm², for the two new faces together.", "With a U, the d or f electrons at a face may have several states, and no other was sought.", "The slab is bare and stoichiometric. A learned potential (PET-OMat) chose its cut and starting positions, from which r²SCAN+U relaxed it, with its middle held. A reconstruction may have been missed.", "The remaining notes are on the crystal's structure and ground state.", "In our tests on oxides, the gap in r²SCAN with a U missed measured ones by 0.5 eV on average, and was about as often too wide as too narrow.", "r²SCAN+U can choose the wrong magnetic order, or give one to a crystal that really has none."], "values": {"surface_energy_J_per_m2": 1.28, "ionisation_energy_eV": 4.44, "electron_affinity_eV": 2.28, "ionisation_energy_hse06_eV": 5.32, "electron_affinity_hse06_eV": 2.07, "gap_at_face_eV": 1.49, "filled_surface_states_above_valence_top_eV": 0.66, "tensile_surface_stress_averaged_over_directions_N_per_m": 0.2, "outer_atoms_move_out_from_slab_middle_A": {"O": -0.13}, "moment_within_spheres_of_topmost_atoms_μB": {"Cr": 2.25}, "their_moment_within_spheres_in_the_crystal_μB": {"Cr": 2.33}}, "structure": {"cell": {"a": 5.749, "c": 18.842}, "sites": [["Ba", "2a", 0, 0, 0], ["Ba", "2c", "1/3", "2/3", 0.25], ["Ba", "4f", "1/3", "2/3", 0.6409], ["Cr", "4e", 0, 0, 0.183], ["Nb", "4f", "1/3", "2/3", 0.0644], ["O", "6g", 0.5, 0, 0], ["O", "6h", 0.8496, 0.6992, 0.25], ["O", "12k", 0.1696, 0.3392, 0.1212]], "relaxed_in": "r²SCAN+U (U = 1 eV on Cr)", "starting_structure": "a calculated one from the Materials Project", "slab": {"atoms": 240, "thickness_A": 29.9, "surface_cell": {"a": 5.75, "b": 18.84, "gamma": 90.0}}}, "ground_state": {"method": "r²SCAN+U", "program": "dft", "energy_above_hull_meV_per_atom": 0, "magnetic_order": "antiferromagnetic"}, "notes_on_the_results": {"notes": ["Another cut of this face gives 1.39 J/m²."]}, "run_times": {"this_property": ["The learned potential PET-OMat, first guess at the structure, which DFT may not use (80 atoms): 21 s on 4 vCPUs (AMD EPYC).", "The learned potential PET-OMat, screening and relaxations of candidate slabs, 9 runs: from 8 s (at most 96 atoms) to 7.4 min (at most 200 atoms, 4 faces) on 16 vCPUs, summing to 22 min.", "r²SCAN+U relaxation in a fixed cell, 6 runs (spin-polarised, cell with vacuum): from 4.6 min (160 atoms, 2 k-points, 8 steps) to 11 min (240 atoms, 2 k-points, 9 steps) on 16 vCPUs (AMD EPYC), summing to 44 min.", "r²SCAN+U relaxation in a fixed cell, 2 runs (240 atoms, spin-polarised, cell with vacuum): 3.9 min (3 k-points, 5 steps) and 13 min (8 k-points, 9 steps) on 32 vCPUs (AMD EPYC).", "r²SCAN+U single point, 21 runs (spin-polarised): from 27 s (80 atoms, 12 k-points) to 16 min (160 atoms, 12 k-points, cell with vacuum) on 16 vCPUs (AMD EPYC), summing to 2.0 h.", "r²SCAN+U single point, 5 runs (spin-polarised, cell with vacuum): from 8.2 min (240 atoms, 10 k-points) to 57 min (160 atoms, 60 k-points) on 32 vCPUs, summing to 2.6 h.", "r²SCAN+U single point with band energies, 3 runs (spin-polarised): from 21 s (80 atoms, 6 k-points, bands at 1 k-point) to 25 min (240 atoms, 8 k-points, bands at 13 k-points, cell with vacuum) on 16 vCPUs (AMD EPYC), summing to 26 min.", "r²SCAN+U single point with band energies, 3 runs (240 atoms, spin-polarised, cell with vacuum): from 13 min (6 k-points, bands at 9 k-points) to 18 min (10 k-points, bands at 13 k-points) on 32 vCPUs (AMD EPYC), summing to 48 min.", "HSE06 single point with band energies (80 atoms, 6 k-points, bands at 3 k-points, spin-polarised): 1.8 min on 32 vCPUs (AMD EPYC).", "HSE06 single point, 3 runs (160 atoms, 3 k-points, spin-polarised, cell with vacuum): 9.6 to 15 min each on 32 vCPUs (Intel Xeon), summing to 35 min.", "HSE06 single point (160 atoms, 2 k-points, spin-polarised, cell with vacuum): 19 min on 16 vCPUs (AMD EPYC).", "Together these used 200 vCPU-hours.", "These runs were for 7 cuts of its faces together."]}}